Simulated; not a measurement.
{"material": "amorphous SiO₂/largely crystalline HfO₂ with an oxide layer of 75% Nb and 25% Al", "family": "dipole layers between amorphous silica and largely crystalline hafnia", "design": {"dopant": "Nb", "codopant": "Al", "share": 25}, "added_cations_1e14_per_cm2": {"Al": 1.81, "Nb": 5.44}, "method": "Learned potentials made this structure. NEP89 quenched the two films, and PET-MAD relaxed them, and then, with every mass set to 25 u, melted the middle of the stack at 5000 K, held it at 3200 K for 4.5 ps, cooled it to 1400 K in 9 ps and then to 100 K, and relaxed it. r²SCAN at 500 eV (PAW, Γ point, dipole correction) then relaxed it for up to 12 steps, towards 0.12 eV/Å. Atoms tagged 0 stayed where the potentials put them, and those tagged 2 moved as one body. The undoped stacks' and crystalline oxides' values were calculated beforehand in the DFT code, with the same PAW files. A threshold shift is the vacuum step of a blank, which is the same stack with a layer of HfO₂, less this stack's.", "check_against_measurements": "This method missed its check: for six elements, differences between mean shifts were 0.32 V off, where 0.25 was allowed and predicting no change gives 0.44. That supports a large change's direction, and not its size. The other quantities are unchecked. Measured with Al alone, in other stacks: +40 mV for each 10¹⁴/cm² (Suarez-Segovia et al., IEEE Electron Device Letters), and +0.12 V for 0.56 nm of its oxide (Zheng et al., IEEE Transactions on Electron Devices, 2022). No measured shift was compared for Nb.", "limits": "There is no silicon channel, gate metal or fixed charge, and the layer was put at the interface by hand. The potentials have no explicit long-range electrostatics. PET-MAD's energies favour large dipoles more than r²SCAN's do, so it probably exaggerates differences between layers. The slab's free faces can set its gap. The melt's height is fixed by an assumed volume for each oxide, which the added thickness mostly repeats.", "note": "This is one small glass. Its step scatters from glass to glass by 0.6 to 1.2 V, depending on the layer, so only the mean of many is a prediction. A state's shares are as the DFT code divides it among the atoms, and another division would give other shares.", "zero_of_the_shifts": "The blank only adds HfO₂ to HfO₂, which should shift nothing, yet its vacuum step lies 0.26 ± 0.05 V from that of the stack with no layer, for an unknown cause. So the zero of these shifts is unsure by about that much, and those from the blank were mostly more negative than the measured ones. This layer's mean shift is negative from the blank and positive from the stack with no layer, so the calculation doesn't show which way it moves a threshold.", "threshold_shift_of_all_cells_V": {"mean": -0.023, "standard_error": 0.067, "cells": 127, "mean_from_the_stack_with_no_layer": 0.238}, "r2SCAN": {"vacuum_step_hafnia_less_silica_eV": -2.122, "slab_gap_eV": 3.638, "highest_filled_state_shares": {"O": 0.97, "Si": 0.03, "Hf": 0.0, "Nb": 0.0, "Al": 0.0}, "lowest_empty_state_shares": {"O": 0.34, "Si": 0.01, "Hf": 0.06, "Nb": 0.59, "Al": 0.0}, "threshold_shift_V": 1.156, "largest_force_left_eV_per_angstrom": 0.117, "dopants": {"Al": {"effective_coordination_number": 3.89, "oxygen_bond_angstrom": 1.752, "share_of_its_oxygens_on_Si": 0.38, "share_of_its_oxygens_on_Hf": 0.75}, "Nb": {"effective_coordination_number": 4.33, "oxygen_bond_angstrom": 1.895, "share_of_its_oxygens_on_Si": 0.36, "share_of_its_oxygens_on_Hf": 0.44}}, "Si_O_Si_bridges": 42, "oxygens_on_one_Si": 12, "O_O_bonds": 0}, "HSE06_on_that_structure": {"vacuum_step_hafnia_less_silica_eV": -2.313, "slab_gap_eV": 4.762}, "structure_from_the_learned_potentials": {"cell_angstrom": [10.5, 10.5, 29.0], "elements": "O Si Si Si O O O Si O O O O O O O Si O O Si Si O O Si O O Si O O Si O Si O Si O Si O O O Si O O O O O Si Si O O O Si O O O O Si O O Si O O O O O Si O Si O Si Si Si O O O O Hf O O O Hf Hf O Hf O Hf Hf O O Hf O O O O Hf O O O O Hf Hf O O O Hf O O Hf O O O O Hf O Hf Hf O O Hf Hf Hf O O O O O O O O O Hf O O Hf Hf Hf Hf O O O O Hf O O O O O O Nb Al O Nb O O Nb O O Al O O O Nb Nb O Nb O O O O O O O", "tags": "00010101100101010011101101110001011110000001000010010101011110101100010112121211111222221212111212222222112122211212121121221211112122121122211111111111111111111111111111", "positions_angstrom": [[7.743, 0.365, 5.356], [9.655, 6.299, 7.975], [7.18, 1.645, 6.231], [8.493, 6.783, 10.83], [1.966, 5.513, 5.558], [2.826, 3.828, 9.53], [10.245, 7.582, 7.19], [2.396, 9.514, 10.137], [1.705, 0.388, 10.662], [6.762, 8.245, 5.162], [7.498, 1.3, 7.809], [9.721, 10.468, 9.964], [8.402, 5.485, 7.324], [5.139, 7.696, 11.79], [0.429, 5.288, 7.896], [7.49, 10.478, 13.599], [3.124, 0.401, 6.582], [3.268, 7.054, 7.32], [1.578, 8.186, 12.705], [3.026, 4.34, 11.044], [7.003, 6.158, 10.786], [9.973, 4.476, 5.605], [5.38, 6.362, 10.919], [4.041, 2.715, 14.574], [5.882, 6.712, 7.149], [0.512, 5.513, 12.219], [8.565, 8.336, 11.315], [7.167, 10.035, 9.904], [1.796, 0.036, 7.452], [5.55, 1.588, 6.032], [4.544, 6.226, 7.907], [1.658, 8.361, 11.076], [3.195, 3.532, 7.999], [9.151, 6.813, 9.371], [9.915, 2.814, 12.271], [10.216, 1.703, 13.456], [0.267, 4.069, 12.894], [1.057, 1.199, 8.347], [6.973, 10.341, 8.358], [4.412, 6.795, 5.022], [4.245, 4.676, 7.525], [9.366, 8.758, 5.17], [4.045, 2.17, 8.108], [4.417, 5.123, 11.345], [7.913, 9.271, 5.751], [8.308, 4.665, 5.927], [7.144, 5.593, 5.123], [2.264, 9.379, 8.498], [3.003, 3.102, 12.1], [2.872, 6.86, 5.743], [5.365, 10.351, 8.0], [4.778, 6.641, 9.427], [7.734, 9.245, 7.399], [3.941, 9.63, 10.598], [6.051, 6.814, 5.537], [10.464, 2.347, 10.782], [7.751, 3.126, 5.901], [8.486, 9.875, 10.839], [0.546, 9.179, 13.504], [0.351, 0.252, 15.927], [1.081, 6.718, 13.147], [1.903, 3.441, 6.987], [9.544, 5.941, 11.706], [0.908, 4.65, 6.464], [1.72, 5.296, 11.173], [4.129, 2.297, 12.964], [0.64, 10.018, 6.481], [0.274, 8.526, 5.99], [4.538, 0.976, 7.15], [0.452, 1.059, 9.902], [1.712, 7.989, 5.352], [8.233, 0.239, 12.174], [6.264, 4.15, 20.302], [2.229, 5.772, 22.156], [7.136, 2.357, 16.559], [10.202, 2.277, 21.95], [5.258, 2.719, 17.43], [2.23, 9.273, 22.159], [5.35, 2.418, 19.44], [2.075, 2.498, 19.375], [6.668, 8.659, 18.234], [0.198, 5.746, 19.734], [8.779, 10.494, 19.268], [3.695, 9.271, 23.557], [6.36, 0.528, 22.455], [7.475, 2.279, 22.158], [4.947, 5.777, 21.973], [6.36, 7.526, 22.455], [7.472, 5.653, 17.675], [4.99, 0.525, 23.93], [1.598, 2.878, 15.35], [7.806, 4.028, 23.974], [10.148, 9.08, 19.716], [1.137, 4.058, 20.388], [2.211, 5.985, 18.854], [7.472, 9.278, 22.16], [3.76, 3.765, 19.865], [3.695, 2.271, 23.557], [8.952, 2.276, 23.538], [10.244, 7.527, 23.904], [7.804, 0.529, 23.972], [10.201, 5.776, 21.95], [3.694, 5.771, 23.555], [4.947, 9.277, 21.974], [9.06, 7.192, 19.401], [2.612, 9.548, 19.481], [2.547, 7.521, 23.973], [6.098, 0.559, 20.265], [2.547, 4.021, 23.973], [4.991, 7.523, 23.93], [1.116, 0.522, 22.438], [2.657, 3.012, 17.612], [1.734, 6.635, 16.941], [1.115, 4.021, 22.435], [1.151, 8.924, 18.321], [2.547, 0.521, 23.978], [3.833, 5.822, 20.022], [8.952, 5.775, 23.537], [9.101, 2.361, 19.78], [8.996, 4.438, 19.896], [10.246, 4.023, 23.906], [0.147, 2.235, 18.727], [10.243, 0.526, 23.905], [4.991, 4.025, 23.931], [7.474, 2.439, 18.658], [4.948, 2.278, 21.974], [5.049, 6.28, 18.528], [9.085, 8.836, 17.041], [5.549, 9.15, 19.884], [0.918, 7.557, 20.436], [2.23, 2.27, 22.159], [8.944, 6.792, 16.963], [1.115, 7.522, 22.435], [8.951, 9.276, 23.538], [7.386, 5.729, 19.611], [7.474, 5.777, 22.158], [3.327, 7.767, 16.552], [6.446, 7.407, 20.438], [7.805, 7.526, 23.972], [6.36, 4.027, 22.456], [10.2, 9.276, 21.95], [1.043, 0.178, 20.303], [3.701, 7.974, 20.209], [6.923, 3.744, 14.948], [4.324, 9.391, 18.256], [2.33, 5.187, 15.866], [3.513, 3.718, 16.08], [7.048, 2.903, 13.349], [6.04, 7.569, 15.762], [4.486, 9.375, 12.414], [8.341, 6.274, 15.188], [9.156, 2.792, 16.224], [6.509, 5.671, 15.021], [4.862, 5.068, 16.034], [3.044, 8.56, 13.32], [7.886, 9.88, 17.815], [3.464, 1.008, 19.545], [6.114, 9.688, 13.348], [7.309, 1.406, 14.314], [10.158, 9.2, 15.178], [5.028, 7.722, 17.245], [3.912, 0.69, 12.841], [0.06, 2.054, 15.281], [0.289, 7.52, 15.782], [10.478, 5.74, 17.688], [5.592, 2.697, 12.477], [7.162, 0.463, 16.742], [8.47, 9.51, 14.481], [8.371, 3.188, 12.286], [6.109, 5.821, 13.364]]}, "structure_after_r2SCAN": {"cell_angstrom": [10.5, 10.5, 29.0], "elements": "O Si Si Si O O O Si O O O O O O O Si O O Si Si O O Si O O Si O O Si O Si O Si O Si O O O Si O O O O O Si Si O O O Si O O O O Si O O Si O O O O O Si O Si O Si Si Si O O O O Hf O O O Hf Hf O Hf O Hf Hf O O Hf O O O O Hf O O O O Hf Hf O O O Hf O O Hf O O O O Hf O Hf Hf O O Hf Hf Hf O O O O O O O O O Hf O O Hf Hf Hf Hf O O O O Hf O O O O O O Nb Al O Nb O O Nb O O Al O O O Nb Nb O Nb O O O O O O O", "tags": "00010101100101010011101101110001011110000001000010010101011110101100010112121211111222221212111212222222112122211212121121221211112122121122211111111111111111111111111111", "positions_angstrom": [[7.743, 0.365, 5.356], [9.655, 6.299, 7.975], [7.18, 1.645, 6.231], [8.537, 6.743, 10.825], [1.966, 5.513, 5.558], [2.852, 3.792, 9.541], [10.245, 7.582, 7.19], [2.44, 9.485, 10.127], [1.751, 0.354, 10.661], [6.762, 8.245, 5.162], [7.498, 1.3, 7.809], [9.771, 10.423, 9.977], [8.402, 5.485, 7.324], [5.225, 7.638, 11.794], [0.429, 5.288, 7.896], [7.595, 10.346, 13.603], [3.124, 0.401, 6.582], [3.268, 7.054, 7.32], [1.658, 8.126, 12.652], [3.098, 4.29, 11.047], [7.055, 6.109, 10.726], [9.973, 4.476, 5.605], [5.437, 6.319, 10.892], [4.249, 2.741, 14.539], [5.882, 6.712, 7.149], [0.569, 5.463, 12.208], [8.576, 8.291, 11.323], [7.2, 10.026, 9.903], [1.796, 0.036, 7.452], [5.55, 1.588, 6.032], [4.544, 6.226, 7.907], [1.71, 8.304, 11.03], [3.195, 3.532, 7.999], [9.205, 6.823, 9.379], [10.025, 2.755, 12.27], [10.383, 1.623, 13.415], [0.341, 4.028, 12.906], [1.057, 1.199, 8.347], [6.973, 10.341, 8.358], [4.412, 6.795, 5.022], [4.245, 4.676, 7.525], [9.366, 8.758, 5.17], [4.045, 2.17, 8.108], [4.498, 5.066, 11.335], [7.913, 9.271, 5.751], [8.308, 4.665, 5.927], [7.144, 5.593, 5.123], [2.264, 9.379, 8.498], [3.109, 3.05, 12.104], [2.872, 6.86, 5.743], [5.365, 10.351, 8.0], [4.782, 6.625, 9.431], [7.734, 9.245, 7.399], [3.981, 9.587, 10.61], [6.051, 6.814, 5.537], [10.542, 2.325, 10.769], [7.751, 3.126, 5.901], [8.523, 9.828, 10.825], [0.632, 9.137, 13.425], [0.525, 0.117, 15.868], [1.148, 6.672, 13.12], [1.903, 3.441, 6.987], [9.601, 5.894, 11.688], [0.908, 4.65, 6.464], [1.794, 5.244, 11.188], [4.24, 2.229, 12.944], [0.64, 10.018, 6.481], [0.274, 8.526, 5.99], [4.538, 0.976, 7.15], [0.494, 1.022, 9.903], [1.712, 7.989, 5.352], [8.302, 0.174, 12.178], [6.565, 3.856, 20.218], [2.515, 5.511, 22.037], [7.346, 2.17, 16.474], [10.488, 2.016, 21.83], [5.487, 2.633, 17.354], [2.516, 9.012, 22.04], [5.617, 2.159, 19.363], [2.339, 2.198, 19.288], [6.9, 8.375, 18.112], [0.452, 5.494, 19.589], [9.018, 10.241, 19.171], [3.981, 9.01, 23.437], [6.646, 0.267, 22.335], [7.761, 2.018, 22.038], [5.233, 5.516, 21.853], [6.646, 7.265, 22.336], [7.725, 5.451, 17.543], [5.276, 0.264, 23.81], [1.819, 2.747, 15.335], [8.092, 3.767, 23.854], [10.374, 8.819, 19.572], [1.43, 3.826, 20.264], [2.487, 5.776, 18.709], [7.758, 9.017, 22.04], [4.02, 3.457, 19.804], [3.981, 2.01, 23.437], [9.238, 2.015, 23.418], [10.53, 7.266, 23.785], [8.09, 0.268, 23.853], [10.487, 5.515, 21.83], [3.98, 5.51, 23.435], [5.233, 9.016, 21.854], [9.334, 6.951, 19.283], [2.856, 9.176, 19.44], [2.833, 7.26, 23.854], [6.365, 0.273, 20.138], [2.833, 3.761, 23.853], [5.277, 7.262, 23.811], [1.402, 0.261, 22.318], [2.905, 2.817, 17.546], [1.968, 6.59, 16.865], [1.401, 3.76, 22.316], [1.441, 8.572, 18.178], [2.833, 0.26, 23.858], [4.02, 5.54, 19.966], [9.238, 5.514, 23.418], [9.343, 2.147, 19.679], [9.258, 4.213, 19.745], [10.532, 3.762, 23.786], [0.397, 1.992, 18.64], [10.529, 0.265, 23.786], [5.277, 3.764, 23.812], [7.72, 2.203, 18.562], [5.234, 2.017, 21.854], [5.397, 5.977, 18.638], [9.307, 8.66, 16.982], [5.793, 8.854, 19.75], [1.198, 7.322, 20.313], [2.516, 2.009, 22.04], [9.19, 6.606, 16.862], [1.401, 7.262, 22.316], [9.237, 9.015, 23.418], [7.578, 5.496, 19.484], [7.76, 5.516, 22.039], [3.646, 7.51, 16.336], [6.806, 7.205, 20.348], [8.091, 7.265, 23.852], [6.646, 3.766, 22.336], [10.486, 9.015, 21.83], [1.305, -0.106, 20.171], [3.954, 7.638, 20.236], [7.033, 3.604, 14.912], [4.498, 8.912, 18.202], [2.615, 5.057, 15.866], [3.793, 3.642, 16.112], [7.152, 2.761, 13.317], [6.411, 7.429, 15.676], [4.561, 9.322, 12.408], [8.649, 6.08, 15.062], [9.345, 2.642, 16.168], [6.804, 5.542, 14.919], [5.154, 5.189, 16.14], [3.12, 8.48, 13.281], [8.057, 9.663, 17.736], [3.724, 0.694, 19.418], [6.19, 9.608, 13.369], [7.436, 1.284, 14.32], [10.305, 9.085, 15.12], [5.297, 7.252, 17.084], [3.969, 0.63, 12.889], [0.28, 1.933, 15.236], [0.522, 7.42, 15.681], [10.738, 5.569, 17.554], [5.713, 2.545, 12.425], [7.306, 0.273, 16.713], [8.586, 9.38, 14.468], [8.479, 3.099, 12.296], [6.338, 5.692, 13.281]]}, "run_times": ["melt and quench of 2 cells with the learned potential PET-MAD, 64 runs (170 atoms): 2,141 to 6,332 s each on 4 vCPUs (AMD EPYC, Intel Xeon).", "r²SCAN relaxation, 128 runs (170 atoms): 119 to 1,205 s each on 16 vCPUs (AMD EPYC, Intel Xeon).", "HSE06 single point, 4 runs (170 atoms): 407 to 812 s each on 16 vCPUs (AMD EPYC)."]}